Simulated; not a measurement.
{"formula": "C13H10F2N2O3", "space_group": "P-1", "property": "electric field gradients and quadrupole couplings", "method": {"name": "r²SCAN+rVV10", "program": "dft", "known_error": "In our tests on 74 crystals, 83 quadrupole couplings of various elements lay typically 10% from the measured ones, and within 25% four times in five, though small ones can be far off."}, "notes": ["The gradients are for atoms at rest. Vzz is the tensor's principal value of largest size. A coupling is the size of eQVzz/h, for the isotope's tabulated quadrupole moment Q (Stone, IAEA, INDC(NDS)-0833, 2021). A site's number counts its element's sites in the structure's order.", "Our tests had no ²H, and no ¹⁴N in a molecule. Where water or a CH₃, NH₃ or NH₄ group turns, a measured coupling is an average, and can be far smaller.", "The remaining notes are on the crystal's structure and ground state.", "In a crystal of molecules, the gap in r²SCAN+rVV10 was typically 35 to 45% narrower than by G₀W₀ in our tests."], "caution": "Some of these results are doubtful; see the notes after them.", "values": {"sites": {"C1": {"Vzz_1e21_V_per_m2": -4.3, "asymmetry": 0.84}, "C2": {"Vzz_1e21_V_per_m2": 3.3, "asymmetry": 0.34}, "C3": {"Vzz_1e21_V_per_m2": 3.36, "asymmetry": 0.1}, "C4": {"Vzz_1e21_V_per_m2": 2.3, "asymmetry": 0.42}, "C5": {"Vzz_1e21_V_per_m2": 3.15, "asymmetry": 0.73}, "C6": {"Vzz_1e21_V_per_m2": 2.29, "asymmetry": 0.14}, "C7": {"Vzz_1e21_V_per_m2": 2.21, "asymmetry": 0.2}, "C8": {"Vzz_1e21_V_per_m2": 3.02, "asymmetry": 0.05}, "C9": {"Vzz_1e21_V_per_m2": 1.86, "asymmetry": 0.04}, "C10": {"Vzz_1e21_V_per_m2": 3.56, "asymmetry": 0.63}, "C11": {"Vzz_1e21_V_per_m2": 3.5, "asymmetry": 0.23}, "C12": {"Vzz_1e21_V_per_m2": -4.25, "asymmetry": 0.85}, "C13": {"Vzz_1e21_V_per_m2": 3.04, "asymmetry": 0.72}, "H1": {"Vzz_1e21_V_per_m2": 3.37, "asymmetry": 0.16, "isotope": "2H", "quadrupole_coupling_size_MHz": 0.233, "highest_NQR_line_MHz": 0.184}, "H2": {"Vzz_1e21_V_per_m2": 2.81, "asymmetry": 0.08, "isotope": "2H", "quadrupole_coupling_size_MHz": 0.194, "highest_NQR_line_MHz": 0.149}, "H3": {"Vzz_1e21_V_per_m2": 2.86, "asymmetry": 0.04, "isotope": "2H", "quadrupole_coupling_size_MHz": 0.198, "highest_NQR_line_MHz": 0.15}, "H4": {"Vzz_1e21_V_per_m2": 2.79, "asymmetry": 0.08, "isotope": "2H", "quadrupole_coupling_size_MHz": 0.193, "highest_NQR_line_MHz": 0.148}, "H5": {"Vzz_1e21_V_per_m2": 2.87, "asymmetry": 0.05, "isotope": "2H", "quadrupole_coupling_size_MHz": 0.198, "highest_NQR_line_MHz": 0.151}, "H6": {"Vzz_1e21_V_per_m2": 2.9, "asymmetry": 0.08, "isotope": "2H", "quadrupole_coupling_size_MHz": 0.201, "highest_NQR_line_MHz": 0.154}, "H7": {"Vzz_1e21_V_per_m2": 2.93, "asymmetry": 0.06, "isotope": "2H", "quadrupole_coupling_size_MHz": 0.202, "highest_NQR_line_MHz": 0.155}, "H8": {"Vzz_1e21_V_per_m2": 2.76, "asymmetry": 0.19, "isotope": "2H", "quadrupole_coupling_size_MHz": 0.191, "highest_NQR_line_MHz": 0.152}, "H9": {"Vzz_1e21_V_per_m2": 1.16, "asymmetry": 0.27, "isotope": "2H", "quadrupole_coupling_size_MHz": 0.08, "highest_NQR_line_MHz": 0.066}, "H10": {"Vzz_1e21_V_per_m2": 2.83, "asymmetry": 0.07, "isotope": "2H", "quadrupole_coupling_size_MHz": 0.196, "highest_NQR_line_MHz": 0.15}, "O1": {"Vzz_1e21_V_per_m2": -14.4, "asymmetry": 0.23, "isotope": "17O", "quadrupole_coupling_size_MHz": 8.89, "highest_NQR_line_MHz": 2.64}, "O2": {"Vzz_1e21_V_per_m2": 11.7, "asymmetry": 0.16, "isotope": "17O", "quadrupole_coupling_size_MHz": 7.25, "highest_NQR_line_MHz": 2.16}, "O3": {"Vzz_1e21_V_per_m2": -13.9, "asymmetry": 0.44, "isotope": "17O", "quadrupole_coupling_size_MHz": 8.6, "highest_NQR_line_MHz": 2.49}, "N1": {"Vzz_1e21_V_per_m2": -5.64, "asymmetry": 0.4, "Vzz_axis": "at 89° to the line to its nearest atom, an H", "isotope": "14N", "quadrupole_coupling_size_MHz": 2.79, "highest_NQR_line_MHz": 2.37}, "N2": {"Vzz_1e21_V_per_m2": -7.83, "asymmetry": 0.24, "Vzz_axis": "at 59° to its shortest bond (to C)", "isotope": "14N", "quadrupole_coupling_size_MHz": 3.87, "highest_NQR_line_MHz": 3.14}, "F1": {"Vzz_1e21_V_per_m2": 27.5, "asymmetry": 0.17}, "F2": {"Vzz_1e21_V_per_m2": 27.6, "asymmetry": 0.18}}}, "structure": {"cell": {"a": 6.462, "b": 7.407, "c": 12.94, "alpha": 93.78, "beta": 90.33, "gamma": 108.97}, "sites": [["C", "2i", 0.0225, 0.2615, 0.4655], ["C", "2i", 0.0298, 0.1795, 0.1023], ["C", "2i", 0.0591, 0.0725, 0.1822], ["C", "2i", 0.058, 0.4699, 0.3295], ["C", "2i", 0.1232, 0.0519, 0.7752], ["C", "2i", 0.155, 0.4016, 0.4079], ["C", "2i", 0.168, 0.6008, 0.6896], ["C", "2i", 0.1827, 0.8419, 0.9312], ["C", "2i", 0.202, 0.8136, 0.5504], ["C", "2i", 0.1998, 0.6186, 0.2647], ["C", "2i", 0.231, 0.3158, 0.0593], ["C", "2i", 0.2912, 0.7407, 0.6286], ["C", "2i", 0.3561, 0.9674, 0.8826], ["H", "2i", 0.0688, 0.3563, 0.9286], ["H", "2i", 0.1084, 0.1394, 0.7135], ["H", "2i", 0.2223, 0.089, 0.2107], ["H", "2i", 0.2159, 0.7601, 0.9919], ["H", "2i", 0.246, 0.5499, 0.7504], ["H", "2i", 0.3018, 0.9234, 0.5037], ["H", "2i", 0.3299, 0.4564, 0.4225], ["H", "2i", 0.3493, 0.4819, 0.9406], ["H", "2i", 0.497, 0.7972, 0.253], ["H", "2i", 0.5242, 0.9842, 0.9036], ["O", "2i", 0.1349, 0.6571, 0.1822], ["O", "2i", 0.3966, 0.7022, 0.3046], ["O", "2i", 0.4083, 0.3528, 0.1077], ["N", "2i", 0.2107, 0.3906, 0.9707], ["N", "2i", 0.3268, 0.0705, 0.8066], ["F", "2i", 0.1154, 0.1947, 0.5412], ["F", "2i", 0.4903, 0.1871, 0.3542]], "relaxed_in": "r²SCAN+rVV10", "starting_structure": "a measured one from the Crystallography Open Database"}, "ground_state": {"method": "r²SCAN+rVV10", "program": "dft", "energy_above_hull_meV_per_atom": 257, "magnetic_order": "none"}, "notes_on_the_results": {"notes": ["By Löwdin's projections, N1's p orbital along the axis of Vzz holds 1.61 electrons, and the two across it 1.31 each on average; N2's p orbital along the axis of Vzz holds 1.52 electrons, and the two across it 1.18 each on average. These counts move charge from anions to cations, so they compare only between sites with like neighbours, and to about 0.03 electron. In our tests such counts followed large changes of a gradient, but not always those of about 10%.", "Where the asymmetry is near 1, Vzz's sign and axis say little.", "The remaining notes are on the crystal's structure and ground state.", "Its volume ends 6% smaller than in the measured structure from which it began. The calculation leaves out thermal and zero-point expansion."]}, "run_times": {"this_property": ["r²SCAN+rVV10 single point with electric field gradients (60 atoms, 80 k-points): 56 s on 16 vCPUs (Intel Xeon).", "r²SCAN+rVV10 single point (60 atoms, 80 k-points): 25 s on 16 vCPUs (AMD EPYC).", "Together these used 22 vCPU-minutes."]}}